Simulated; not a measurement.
{"formula": "BaGdI4", "space_group": "C2/c", "property": "electric field gradients and quadrupole couplings", "method": {"name": "r²SCAN+rVV10", "program": "dft", "known_error": "In our tests on 74 crystals, none a known magnet or with a U, 83 quadrupole couplings lay typically 10% from the measured ones, but small ones can be far off, and in four salts with nearly degenerate d orbitals Fe's Mössbauer splittings were mostly 1.6 to 3 times too large."}, "notes": ["The gradients are for atoms at rest. Vzz is the tensor's principal value of largest size. A coupling is the size of eQVzz/h, for the isotope's tabulated quadrupole moment Q (Stone, IAEA, INDC(NDS)-0833, 2021). A site's number counts its element's sites in the structure's order.", "Spin–orbit coupling is left out, which can move the gradients at and beside Gd and I. In our tests it moved some heavy elements' by next to nothing, and Bi's in Bi₂Se₃ by over half.", "The gradient at Gd is less sure than the known error says: in our tests on three metals, Gd's was 0.4 to 1.6 times the measured one.", "The gradients are those of the magnetic state, whose order, uneven filling of the orbitals or slight distortion can give a site a gradient or an asymmetry that the structure's symmetry forbids. Where it makes a site's atoms differ, the largest is given. An NQR line leaves out the hyperfine field of that order, which would split it.", "The remaining notes are on the crystal's structure and ground state.", "The ground state's band edges weren't searched for again with spin–orbit coupling, so its gap with that may be too wide. The ground state's two gaps alone don't show whether spin–orbit coupling has inverted the bands.", "With spin–orbit coupling a gap in r²SCAN+rVV10 is usually too narrow, unless the bands are inverted, so it needn't be nearer the real one than the gap without.", "r²SCAN+rVV10 can choose the wrong magnetic order, or give one to a crystal that really has none."], "caution": "The crystal's structure or ground state is in some doubt; see the notes after the results.", "values": {"sites": {"Ba": {"Vzz_1e21_V_per_m2": 5.03, "asymmetry": 0.61, "isotope": "137Ba", "quadrupole_coupling_size_MHz": 28.7, "highest_NQR_line_MHz": 15.2}, "Gd": {"Vzz_1e21_V_per_m2": -16.0, "asymmetry": 0.1, "isotope": "155Gd", "quadrupole_coupling_size_MHz": 493, "highest_NQR_line_MHz": 247}, "I1": {"Vzz_1e21_V_per_m2": 10.4, "asymmetry": 0.26, "Vzz_axis": "at 46° to its shortest bond (to Gd)", "isotope": "127I", "quadrupole_coupling_size_MHz": 174, "highest_NQR_line_MHz": 51.4}, "I2": {"Vzz_1e21_V_per_m2": -12.4, "asymmetry": 0.78, "Vzz_axis": "at 89° to its shortest bond (to Gd)", "isotope": "127I", "quadrupole_coupling_size_MHz": 206, "highest_NQR_line_MHz": 56.5}}}, "structure": {"cell": {"a": 10.181, "b": 14.952, "c": 7.169, "beta": 121.02}, "sites": [["Ba", "4e", 0, 0.1345, 0.25], ["Gd", "4e", 0, 0.4981, 0.25], ["I", "8f", 0.1145, 0.3274, 0.5871], ["I", "8f", 0.2087, 0.065, 0.7906]], "relaxed_in": "r²SCAN+rVV10", "starting_structure": "a calculated one from the Alexandria database"}, "ground_state": {"method": "r²SCAN+rVV10", "program": "dft", "energy_above_hull_meV_per_atom": 57, "magnetic_order": "antiferromagnetic"}, "notes_on_the_results": {"notes": ["By Löwdin's projections, I1's p orbital along the axis of Vzz holds 1.72 electrons, and the two across it 1.80 each on average; I2's p orbital along the axis of Vzz holds 1.83 electrons, and the two across it 1.74 each on average. These counts move charge from anions to cations, so they compare only between sites with like neighbours, and to about 0.03 electron. In our tests an imbalance of under 0.2 electron followed the gradient poorly.", "The remaining notes are on the crystal's structure and ground state.", "In r²SCAN+rVV10, a gap as narrow as this crystal's is often half the real one, or less."]}, "run_times": {"this_property": ["r²SCAN+rVV10 single point with electric field gradients (24 atoms, 48 k-points, spin-polarised): 5.4 min on 16 vCPUs (Intel Xeon).", "r²SCAN+rVV10 single point (24 atoms, 48 k-points, spin-polarised): 5.7 min on 16 vCPUs (Intel Xeon).", "Together these used 3.0 vCPU-hours."]}}